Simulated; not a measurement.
{"formula": "Cu3Au4Ga", "space_group": "Pmma", "property": "orbital make-up of the electronic states", "method": {"name": "r²SCAN, with Löwdin's projections of the states", "program": "our DFT code", "known_error": "In our tests on 61 crystals, our DFT code and VASP agreed within 0.05 eV on a centre and 1 point on a share nine times in ten, but another choice of orbitals often changes a share by 10 to 60% of itself, and typically moves a centre by 0.1 eV, or by 0.3 for an early metal's d and 0.7 for a metal's p."}, "notes": ["Our DFT code projects the states on free atoms' orbitals, made orthogonal by Löwdin's method, and our own script averages over energy, so counts and shares are approximate.", "A shell's centre is the mean energy of the middle 80% of its filled states, over all its element's atoms, and its marks are the means around their 10% and 90% points. Its count includes its share of the bonds, so a formally empty shell has one too.", "Energies are from the Fermi level, and states are counted down to −12 eV, or −17 for Ga 4s and Ga 4p. A shell may have gaps between its marks, so its centre is a mean and needn't be a level. Weight in a distant band can pull a mark far out, and the centre too.", "Densities of states are of both spins, and are converged to about 5%, except beside narrow peaks and in dips. Those at the Fermi level are averaged over about 0.1 eV, so beside a steep edge they take in its tail.", "These states are calculated without spin–orbit coupling, which would split Au 5d."], "caution": "Some of these results are doubtful; see the notes after them.", "values": {"filled_shells": {"Cu 3d": {"electrons_per_atom": 9.8, "centre_eV": -2.59, "lower_mark_eV": -4.5, "upper_mark_eV": -1.9}, "Au 5d": {"electrons_per_atom": 9.7, "centre_eV": -5.03, "lower_mark_eV": -6.6, "upper_mark_eV": -2.7}, "Ga 4s": {"electrons_per_atom": 1.4, "centre_eV": -7.23, "lower_mark_eV": -10.0, "upper_mark_eV": -1.2}, "Ga 4p": {"electrons_per_atom": 2.7, "centre_eV": -4.46, "lower_mark_eV": -7.7, "upper_mark_eV": -0.7}}, "states_at_the_fermi_level_per_eV_per_atom": 0.28, "mean_states_per_eV_per_atom_in_ranges_from_the_fermi_level": {"−1.5 to 0 eV": 0.34, "−0.3 to 0 eV": 0.27, "0 to 0.3 eV": 0.29, "0 to 1.5 eV": 0.26}, "shares_at_the_fermi_level_percent": {"Ga 4p": 18, "Au 5d": 16, "Cu 3d": 13, "Ga 4s": 6, "the rest": 47}, "states_at_the_fermi_level_per_eV_per_atom_of_its_element": {"Cu 3d": 0.098, "Au 5d": 0.088, "Ga 4s": 0.13, "Ga 4p": 0.4}}, "structure": {"cell": {"a": 8.94, "b": 5.895, "c": 4.538}, "sites": [["Cu", "2a", 0, 0, 0], ["Cu", "2e", 0.25, 0, 0.4076], ["Cu", "2f", 0.25, 0.5, 0.4087], ["Au", "4h", 0, 0.2473, 0.5], ["Au", "4k", 0.25, 0.2473, 0.916], ["Ga", "2b", 0, 0.5, 0]], "relaxed_in": "r²SCAN", "starting_structure": "a calculated one from the Alexandria database"}, "ground_state": {"method": "r²SCAN", "program": "our DFT code", "energy_above_hull_meV_per_atom": 20, "magnetic_order": "none"}, "notes_on_the_results": {"notes": ["Within 1.5 eV of the Fermi level the density of states, per eV and atom and averaged over about 0.1 eV, is highest (0.43) at the lower end of that range. Within 1.5 eV of the Fermi level it is lowest (0.22) at the upper end of that range.", "The rest of the states lies in shells that aren't named, such as most elements' outer s, or in no orbital, as between the atoms. At the Fermi level it is so large that the named shells are a poor description. Most metals' empty p shells aren't projected on, so their neighbours' counts and shares take in part of that weight."]}, "run_times": {"this_property": ["Our DFT code, r²SCAN single point with density of states (16 atoms, 192 k-points, 1,320-point k-mesh for the density of states): 46 s on 16 vCPUs (AMD EPYC)."]}}